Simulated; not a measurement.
{"formula": "MgInGaTe4", "space_group": "I-4", "property": "Raman spectrum", "method": {"name": "harmonic modes at Γ, from force constants by displacements in r²SCAN+rVV10, and Born charges and Raman tensors by perturbation theory in r²SCAN, with Placzek's formula for a powder's areas at 532 nm and 300 K, off resonance", "program": "The DFT code, with our own scripts for the modes, their symmetries and their areas", "known_error": "In our tests on 40 insulators, half of 110 measured Raman lines were met within 1.4%, and nine in ten within 7%; the line of largest area was the one that is measured strongest in 8 of 10 crystals (whose spectra we took from memory), and no efficiency was set against a measured one."}, "notes": ["Strongest means of largest area. Widths aren't calculated, and a narrow line may stand taller.", "Only a few kinds of bond are examined in naming a mode's motion, so it may also stretch others.", "Stability away from Γ wasn't calculated.", "The values leave out spin–orbit coupling.", "The remaining notes are on the crystal's structure and ground state.", "The gap in r²SCAN+rVV10 is typically 20 to 30% too narrow, by our tests.", "With spin–orbit coupling a gap in r²SCAN+rVV10 is usually too narrow, so it needn't be nearer the real one than the gap without."], "caution": "Some of these results are doubtful; see the notes after them.", "structure": {"cell": {"a": 6.189, "c": 12.177}, "sites": [["Mg", "2a", 0, 0, 0], ["In", "2c", 0, 0.5, 0.25], ["Ga", "2b", 0, 0, 0.5], ["Te", "8g", 0.2128, 0.2621, 0.6313]], "relaxed_in": "r²SCAN+rVV10", "starting_structure": "a calculated one, made by putting other elements into a structure from the Materials Project or the Crystallography Open Database and relaxing it with the learned potential PET-OMat"}, "values": {"lines_allowed_by_symmetry": 13, "strongest_line_cm-1": 98, "strongest_line_percent_of_area": 54, "strongest_line_efficiency_1e-9_per_cm_per_sr": 11000, "total_efficiency_1e-9_per_cm_per_sr": 20000, "lines": [{"frequency_cm-1": 54, "symmetry": "E", "area_percent_of_strongest": 5, "kinetic_energy_and_motion": "Te 72%, In 16%"}, {"frequency_cm-1": 72, "symmetry": "E", "area_percent_of_strongest": 21, "kinetic_energy_and_motion": "Te 73%"}, {"frequency_cm-1": 75, "symmetry": "B", "area_percent_of_strongest": 7, "kinetic_energy_and_motion": "Te 69%"}, {"frequency_cm-1": 82, "symmetry": "B", "area_percent_of_strongest": 12, "kinetic_energy_and_motion": "Te 61%, In 25%"}, {"frequency_cm-1": 98, "symmetry": "A", "area_percent_of_strongest": 100, "kinetic_energy_and_motion": "Te 100%"}, {"frequency_cm-1": 125, "symmetry": "A", "area_percent_of_strongest": 27, "kinetic_energy_and_motion": "Te 100%"}, {"frequency_cm-1": 137, "symmetry": "A", "area_percent_of_strongest": "<1", "kinetic_energy_and_motion": "Te 100%"}, {"frequency_cm-1": 155, "symmetry": "B", "area_percent_of_strongest": 9, "kinetic_energy_and_motion": "Te 56%, In 44%; stretches In–Te"}, {"frequency_cm-1": 170, "symmetry": "E", "area_percent_of_strongest": 1, "kinetic_energy_and_motion": "In 55%, Te 44%; stretches In–Te"}, {"frequency_cm-1": 195, "symmetry": "E", "area_percent_of_strongest": 2, "kinetic_energy_and_motion": "Ga 68%, Te 30%; stretches Ga–Te"}, {"frequency_cm-1": 207, "symmetry": "B", "area_percent_of_strongest": "<1", "kinetic_energy_and_motion": "Ga 63%, Te 32%; stretches Ga–Te"}, {"frequency_cm-1": 239, "symmetry": "E", "area_percent_of_strongest": 1, "kinetic_energy_and_motion": "Mg 89%"}, {"frequency_cm-1": 254, "symmetry": "B", "area_percent_of_strongest": "<1", "kinetic_energy_and_motion": "Mg 81%"}], "optical_modes_by_where_symmetry_allows_them": {"Raman": "3A", "Raman and infrared": "5B + 5E"}, "mean_electronic_permittivity": 7.77}, "ground_state": {"method": "r²SCAN+rVV10", "program": "dft", "energy_above_hull_meV_per_atom": 0, "magnetic_order": "none"}, "notes_on_the_results": {"notes": ["In the vibration at 98 cm⁻¹, with the largest move of an atom taken as 0.1 Å, the first-order changes of length include +0.02 Å for Ga–Te (2.63 Å long), +0.04 Å for In–Te (2.81 Å long) and +0.05 Å for Mg–Te (2.81 Å long).", "With a least direct gap of only 1.82 eV in r²SCAN+rVV10, the Raman strengths are rough, and in our test a gap of 1.2 eV gave ZnO the wrong strongest line. They grow fast as a gap narrows, so any error in the gap shows in them, and a laser of 2.33 eV that is near the real gap, or above it, gives other strengths, by resonance.", "Polar modes are given at their transverse frequencies, with only the Raman area that is scattered within about 15 cm⁻¹ of those. Their longitudinal and oblique waves scatter at other frequencies, up to 267 cm⁻¹, and are left out of the lines, the total and the shares."]}, "run_times": {"this_property": ["r²SCAN+rVV10 finite-difference Γ-point phonons with their ground state (7 atoms, 75 k-points): 39 s on 16 vCPUs (AMD EPYC).", "r²SCAN DFPT permittivity and Born charges with their ground state (7 atoms, 75 k-points, 7×7×7 k-mesh for the density and further k-points of its own for the field's response): 74 s on 16 vCPUs (AMD EPYC).", "r²SCAN DFPT Raman tensors and χ⁽²⁾ with their ground state (7 atoms, 4×4×4 k-mesh, 6×6×6 k-mesh for the density and further k-points of its own for the field's response): 4.2 min on 16 vCPUs (AMD EPYC).", "Together these used 98 vCPU-minutes."]}}